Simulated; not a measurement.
{"material": "amorphous Hf₅₂Si₄₈ oxynitride with 47% N", "family": "amorphous high-κ oxides", "design": {"base": "Hf", "second": "Si", "second_percent": 48, "third": null, "third_percent": 0, "fourth": null, "fourth_percent": 0, "nitrogen": 47}, "nominal_atomic_percent": {"Hf": 19.85, "N": 29.06, "O": 32.77, "Si": 18.32}, "method": "One cell of this glass, which learned potentials quenched from the melt and DFT then relaxed. One cell's values scatter about the glass's. Springs kept the hot anions from pairing. So fast a quench leaves more disorder than a real glass has, and the composition may really crystallise or unmix. VASP then calculated the cells in r²SCAN+rVV10 at one k-point, without spin. A cell counts as relaxed if no force is over 0.15 eV/Å. A learned potential proposes how the ions follow a strain or a field, and directions in which it slides are pinned. That can leave one cell's modulus a fifth too high. The moduli are Voigt's averages, an upper bound. Neighbours are counted within 1.32 times the cation's usual distance to its three nearest anions, and their means are over the cations. The mean bond length averages each kind of bond's median. The formation energy is from the elements' crystals and molecules, whose runs had their own cutoff and k-meshes, with no correction. The electrons' responses are plain r²SCAN's. The spectrum is of independent electrons on a finer mesh, with the empty bands raised by HSE06's shift. Tauc's line is fitted where α is 30,000 to 200,000 per cm, and no gap is given where it ends well below the cells' lowest transitions. The index is at 633 nm, from ε∞ in a finite field, with that spectrum's dispersion.", "check_against_measurements": {"summary": "Against measurements on dense films and bulk glasses of oxides and oxynitrides, this method's mean error, and its root-mean-square error in a change, were: density 1% low and 5% (45 cases); Young's modulus 18% low and 21% (29 cases); index 1% high and 3% (34 cases); dielectric constant κ 3% low and 37% (76 cases); Tauc gap 13% low and 23% (31 cases, and 1 with no value). Over amorphous materials of all sorts, they were 1% high and 2% for 50 bond lengths, and 1% high and 13% for 53 coordination numbers. No formation energy or thermal conductivity was compared.", "properties": {"density": {"bar": "met", "least_change_taken_as_resolved": "12%"}, "Young's modulus": {"bar": "missed, with an error in a change of 21% (23% among films), against a bar of 11% and 64% for predicting no change", "least_change_taken_as_resolved": "26%"}, "refractive index": {"bar": "missed, with an error in a change of 4.1% among films, against a bar of 3.5% and 19% for predicting no change", "least_change_taken_as_resolved": "7%"}, "dielectric constant κ": {"bar": "missed, with an error in a change of 37% (45% among films), against a bar of 15% and 90% for predicting no change", "least_change_taken_as_resolved": "57%"}, "Tauc gap": {"bar": "missed, with an error in a change of 23%, against a bar of 9% and 39% for predicting no change", "least_change_taken_as_resolved": "26%"}, "mean bond length": {"bar": "missed, with an error in a change of 2.7% among films, against a bar of 2% and 22% for predicting no change", "least_change_taken_as_resolved": "4%"}, "mean coordination number": {"bar": "missed, with an error in a change of 13% (15% among films), against a bar of 10% and 69% for predicting no change", "least_change_taken_as_resolved": "17%"}}}, "atoms_in_the_cell": {"Hf": 19, "N": 28, "O": 32, "Si": 18}, "density_g_per_cm3": 6.747, "youngs_modulus_gpa": 155.553, "mean_coordination": 4.946, "mean_bond_length_angstrom": 1.968, "formation_energy_ev_per_atom": -2.399, "bulk_modulus_gpa": 129.606, "shear_modulus_gpa": 59.83, "failures": [], "structure_from_the_learned_potential": {"cubic_cell_side_angstrom": 10.588, "positions_angstrom": {"Hf": [[7.656, 8.382, 2.999], [6.029, 3.154, 2.031], [8.94, 7.962, 8.535], [2.854, 0.62, 0.53], [2.939, 2.305, 3.37], [6.534, 5.106, 9.418], [0.111, 3.175, 2.057], [3.703, 0.025, 8.113], [8.294, 0.257, 7.532], [1.891, 5.309, 6.392], [7.3, 5.945, 5.902], [5.827, 0.82, 4.825], [2.578, 8.114, 1.598], [9.865, 10.178, 0.69], [9.785, 4.738, 7.81], [6.415, 2.866, 6.912], [0.518, 1.615, 8.845], [2.77, 8.282, 5.366], [8.747, 0.965, 3.812]], "N": [[2.215, 7.461, 10.224], [9.84, 9.025, 6.822], [0.974, 5.7, 8.246], [3.236, 5.27, 4.461], [8.978, 4.123, 1.107], [6.174, 7.378, 7.145], [2.872, 4.681, 10.064], [3.241, 4.046, 7.273], [9.048, 6.561, 6.866], [2.087, 4.084, 2.17], [6.134, 9.745, 3.52], [5.331, 3.438, 8.959], [8.729, 9.963, 2.311], [7.04, 2.454, 0.21], [10.21, 8.54, 9.946], [4.822, 5.953, 8.842], [5.847, 5.031, 3.226], [7.587, 1.667, 5.753], [4.104, 2.581, 1.367], [9.917, 2.587, 3.785], [4.525, 0.865, 9.741], [1.425, 6.858, 2.815], [9.626, 3.117, 9.139], [4.674, 1.593, 6.57], [0.14, 4.213, 6.089], [1.937, 10.332, 9.314], [9.391, 7.519, 4.217], [1.301, 9.613, 1.09]], "O": [[1.833, 9.871, 6.098], [1.592, 1.451, 2.244], [4.841, 2.932, 4.112], [0.999, 7.196, 5.691], [5.945, 5.021, 0.765], [3.548, 8.537, 3.509], [1.785, 2.37, 10.507], [2.352, 2.502, 5.234], [10.382, 5.002, 3.462], [6.894, 1.478, 8.395], [4.256, 8.748, 8.503], [0.409, 5.506, 0.25], [6.331, 7.423, 1.792], [9.315, 6.776, 1.779], [3.39, 6.986, 6.789], [10.35, 0.982, 7.021], [3.972, 0.54, 3.65], [9.534, 0.447, 9.349], [8.505, 6.108, 9.792], [6.967, 9.911, 6.099], [8.272, 4.493, 4.952], [4.571, 9.218, 5.831], [7.531, 4.547, 7.659], [7.643, 9.352, 8.671], [3.827, 6.283, 1.941], [6.906, 1.748, 3.162], [6.692, 7.568, 4.747], [5.633, 4.62, 5.899], [4.059, 9.694, 1.425], [9.718, 1.717, 0.924], [10.209, 10.5, 4.679], [2.284, 1.617, 7.691]], "Si": [[5.85, 1.927, 9.652], [3.959, 4.465, 8.743], [10.332, 6.634, 3.116], [5.507, 6.062, 1.965], [1.275, 8.875, 9.991], [4.574, 9.744, 2.984], [9.78, 4.009, 4.7], [9.953, 7.596, 5.833], [1.633, 5.902, 9.791], [2.811, 3.505, 0.675], [0.232, 10.27, 6.134], [6.088, 8.562, 5.942], [8.738, 2.796, 0.019], [3.18, 2.47, 6.627], [2.575, 5.567, 2.917], [9.406, 5.655, 0.555], [4.648, 7.318, 7.881], [4.818, 4.564, 4.473]]}}, "structure_relaxed_by_dft": {"cubic_cell_side_angstrom": 10.572, "positions_angstrom": {"Hf": [[7.642, 8.348, 2.98], [6.019, 3.155, 2.05], [8.876, 7.936, 8.52], [2.848, 0.618, 0.516], [2.929, 2.278, 3.382], [6.547, 5.064, 9.423], [0.132, 3.179, 2.019], [3.68, 0.002, 8.076], [8.288, 0.271, 7.521], [1.887, 5.299, 6.382], [7.291, 5.933, 5.861], [5.842, 0.814, 4.815], [2.56, 8.117, 1.588], [9.827, 10.167, 0.68], [9.754, 4.721, 7.782], [6.411, 2.874, 6.911], [0.519, 1.627, 8.828], [2.782, 8.264, 5.387], [8.764, 0.966, 3.803]], "N": [[2.183, 7.438, 10.212], [9.828, 9.018, 6.818], [0.959, 5.678, 8.235], [3.238, 5.313, 4.467], [8.915, 4.109, 1.119], [6.181, 7.367, 7.136], [2.87, 4.675, 10.055], [3.255, 4.065, 7.261], [9.035, 6.547, 6.848], [2.111, 4.08, 2.182], [6.13, 9.728, 3.502], [5.325, 3.415, 8.939], [8.707, 9.949, 2.321], [7.009, 2.432, 0.215], [10.165, 8.523, 9.907], [4.848, 5.933, 8.852], [5.851, 5.059, 3.241], [7.595, 1.676, 5.75], [4.108, 2.551, 1.349], [9.95, 2.578, 3.759], [4.506, 0.843, 9.706], [1.418, 6.858, 2.806], [9.593, 3.118, 9.138], [4.667, 1.589, 6.55], [0.144, 4.198, 6.077], [1.924, 10.307, 9.275], [9.371, 7.501, 4.211], [1.282, 9.605, 1.069]], "O": [[1.855, 9.862, 6.124], [1.589, 1.442, 2.233], [4.827, 2.95, 4.075], [1.006, 7.196, 5.682], [5.926, 4.991, 0.776], [3.534, 8.521, 3.522], [1.761, 2.38, 10.501], [2.349, 2.535, 5.238], [10.37, 4.991, 3.436], [6.885, 1.475, 8.381], [4.247, 8.724, 8.507], [0.398, 5.454, 0.269], [6.323, 7.415, 1.754], [9.293, 6.77, 1.77], [3.395, 6.964, 6.805], [10.348, 0.993, 7.007], [3.972, 0.538, 3.659], [9.511, 0.459, 9.326], [8.484, 6.093, 9.785], [6.979, 9.903, 6.062], [8.266, 4.476, 4.925], [4.565, 9.213, 5.851], [7.525, 4.546, 7.647], [7.605, 9.355, 8.64], [3.819, 6.288, 1.931], [6.912, 1.75, 3.166], [6.696, 7.57, 4.736], [5.632, 4.611, 5.892], [4.033, 9.681, 1.431], [9.693, 1.71, 0.929], [10.231, 10.476, 4.664], [2.284, 1.651, 7.703]], "Si": [[5.83, 1.903, 9.635], [3.964, 4.459, 8.74], [10.316, 6.628, 3.11], [5.497, 6.056, 1.954], [1.249, 8.856, 9.963], [4.567, 9.723, 2.986], [9.781, 3.989, 4.679], [9.938, 7.589, 5.827], [1.616, 5.876, 9.782], [2.823, 3.499, 0.684], [0.246, 10.257, 6.134], [6.091, 8.555, 5.942], [8.696, 2.784, 0.024], [3.185, 2.484, 6.631], [2.572, 5.576, 2.919], [9.373, 5.629, 0.563], [4.661, 7.295, 7.892], [4.807, 4.579, 4.471]]}}, "run_times": ["melt and quench on the learned potential PET-MAD-S 1.6 (with VASP's single points, to correct its pressure), 6 runs (97 to 102 atoms): 5,760 to 6,127 s each on 4 vCPUs (AMD EPYC).", "r²SCAN+rVV10 relaxation in VASP, 6 runs (97 to 102 atoms): 303 to 1,045 s each on 16 vCPUs (AMD EPYC, Intel Xeon).", "r²SCAN response to a field in VASP, 4 runs (97 to 102 atoms): 1,147 to 2,060 s each on 16 vCPUs (AMD EPYC, Intel Xeon).", "r²SCAN+rVV10 force constants in VASP, 4 runs (97 to 102 atoms): 508 to 687 s each on 16 vCPUs (AMD EPYC, Intel Xeon).", "r²SCAN+rVV10 elastic constants in VASP, 6 runs (97 to 102 atoms): 770 to 1,124 s each on 16 vCPUs (AMD EPYC, Intel Xeon).", "HSE06 levels in VASP, 4 runs (97 to 102 atoms): 144 to 186 s each on 16 vCPUs (AMD EPYC, Intel Xeon).", "r²SCAN optical spectrum in VASP, 4 runs (97 to 102 atoms): 379 to 738 s each on 16 vCPUs (AMD EPYC, Intel Xeon)."]}